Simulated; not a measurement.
{"formula": "AgInGa11", "space_group": "C2/m", "property": "optical response and colour of a metal", "method": {"name": "r²SCAN", "program": "dft", "known_error": "In our tests on 21 metals, its reflectance near 633 nm missed the measured one by 4 percentage points in the median, but by 19 to 28 in copper, TiN and AuAl₂, and in an earlier test by 38 in VN."}, "notes": ["The spectrum is that of independent particles, without local fields or spin–orbit coupling. The free electrons' damping isn't calculated, but taken as 0.1 eV. The transitions between bands are smeared by 0.1 eV, and their lifetimes, which would smooth peaks and dips, are left out.", "A reflectance is a flat surface's at normal incidence, and the colour is that of its mirror reflection in daylight. They and ε are means over polarisations. The film is free-standing and has that mean ε, and the sunlight is AM1.5G. The sphere is far smaller than the wavelength, and a value for a range is a mean over photon energy.", "The lowest plasmon is taken as the first energy at which ε₁ rises through zero with an ε₂ under 2, or under 5 if that zero is sharp. The strongest peak of energy loss can lie far higher. Over 8 eV ε₁ often grazes zero, so the plasmon can be many eV wide, and another zero could have counted. Its energy hasn't been tested against measurement."], "caution": "The crystal's structure or ground state is in some doubt; see the notes after the results.", "structure": {"cell": {"a": 5.224, "b": 12.261, "c": 8.032, "beta": 100.15}, "sites": [["Ag", "2a", 0, 0, 0], ["In", "2d", 0, 0.5, 0.5], ["Ga", "2b", 0, 0.5, 0], ["Ga", "4f", 0.25, 0.25, 0.5], ["Ga", "8j", 0.1538, 0.1111, 0.7339], ["Ga", "8j", 0.2053, 0.321, 0.8584]], "relaxed_in": "r²SCAN", "starting_structure": "a calculated one from the Alexandria database"}, "values": {"unscreened_plasma_energy_of_free_electrons_eV": 6.67, "least_unscreened_plasma_energy_over_polarisations_eV": 6.18, "polarisation_of_plasmon_and_onset": "in the direction in which the crystal conducts best", "lowest_plasmon_eV": 13.16, "interband_onset_eV": null, "reflectance_percent": {"450 nm": 86, "550 nm": 86, "633 nm": 86, "650 nm": 86}, "permittivity_at_633_nm": {"ε1": -44, "ε2": 28}, "interband_ε2": {"0.5 eV": 242, "0.75 eV": 145, "1 eV": 103, "1.25 eV": 72, "1.5 eV": 50, "2 eV": 26, "3 eV": 8.1, "5 eV": 1.8}, "plasmonic_quality_−ε1/ε2_at_633_nm": 1.6, "colour_CIELAB": {"L*": 94, "a*": 0, "b*": 0, "C*": 0}, "sunlight_absorbed_by_an_opaque_piece_percent": 14, "daylight_through_a_10_nm_film_percent": 10, "width_of_hyperbolic_range_eV": 0.0, "absorption_of_a_small_sphere_in_water_um2_per_um3": {"400 to 700 nm": 4.2, "700 to 1350 nm": 1.2}, "mean_interband_ε2_from_800_to_2500_nm": 111}, "ground_state": {"method": "r²SCAN", "program": "dft", "energy_above_hull_meV_per_atom": 162, "magnetic_order": "none"}, "notes_on_the_results": {"notes": ["The free electrons' plasma energy is 6.67 eV (7.2 at 30° from a, 6.6 at 41° from c and 6.2 along b). The plasmon is given for light polarised in the direction in which the crystal conducts best. With the transitions between bands, the lowest plasmon lies at 13.16 eV, where that polarisation's ε₁ rises through zero and ε₂, with the free electrons' part, is 0.19.", "For light polarised in the direction in which the crystal conducts best, the ε₂ of the transitions between bands is already over 1 at 0.3 eV, the lowest energy that is looked at, so no onset is given. A clear window, in which it stays under 1 just above the plasmon, is looked for only where the plasmon lies under 5 eV.", "At 633 nm, depending on the polarisation, the reflectance runs from 83 to 88%, a contrast of 6 points by the unrounded values.", "The absorption of a small sphere of it in water has no strong, clear peak between 0.5 and 5 eV, but rises to 56 μm² per μm³ by 5 eV. The sphere's plasmon needs ε₁ near −3.5 and a small ε₂.", "The remaining notes are on the crystal's structure and ground state.", "The crystal's relaxation moved far from the starting structure."]}, "run_times": {"this_property": ["r²SCAN single point with independent-particle optics (13 atoms, 300 k-points, 163 bands, k·p interpolation between the k-points): 1.8 min on 16 vCPUs (Intel Xeon)."]}}